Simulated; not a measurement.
{"formula": "TlClO3", "space_group": "R3m", "property": "Seebeck coefficient against doping and temperature", "of": {"carriers": "electrons"}, "method": {"name": "Boltzmann equation at a constant relaxation time, on r²SCAN's bands with spin–orbit coupling", "program": "The DFT code and BoltzTraP2 26.3.1", "known_error": "In our only tests with gaps over 1 eV in r²SCAN, on three oxides and TiCoSb, whose gaps reach 2.2 eV, it fell short of all 14 measured coefficients, typically by a third."}, "notes": ["BoltzTraP2 interpolated the bands from 306 k-points that symmetry leaves distinct, and misses further points near the edges by about 1 meV.", "Each mass is that of one parabolic band with as many electrons and the same conductivity or Seebeck coefficient.", "The values without an axis are for grains of all orientations side by side.", "While one sign of carrier conducts, the coefficient depends on how the relaxation time changes with energy, and not on its length. The second set of values has scattering in proportion to the density of states, which in doped crystals missed measurements by more, nearly always falling short, and sometimes had the wrong sign.", "Doping only moves the Fermi level in the static crystal's bands, which is crude at 10²¹ per cm³. Phonon drag and polarons are left out, and whether the crystal can be so doped or so heated isn't calculated.", "The remaining notes are on the crystal's structure and ground state.", "The gap in r²SCAN is typically 20 to 30% too narrow, by our tests.", "With spin–orbit coupling a gap in r²SCAN is usually too narrow, so it needn't be nearer the real one than the gap without."], "caution": "Some of these results are doubtful; see the notes after them.", "values": {"net_doping_per_cm3": [1e+18, 1e+19, 1e+20, 1e+21], "seebeck_coefficient_microvolt_per_K": {"300 K": [-629, -432, -244, -97], "600 K": [-734, -536, -340, -159], "900 K": [-782, -584, -386, -195]}, "seebeck_coefficient_with_scattering_by_density_of_states_microvolt_per_K": {"300 K": [-542, -346, -165, -52], "600 K": [-662, -464, -271, -112], "900 K": [-726, -528, -332, -154]}, "seebeck_coefficient_by_axis_microvolt_per_K": {"a": {"300 K": [-630, -433, -245, -96], "600 K": [-733, -535, -339, -157], "900 K": [-780, -582, -384, -192]}, "c": {"300 K": [-624, -427, -240, -99], "600 K": [-736, -538, -342, -164], "900 K": [-788, -590, -393, -203]}}, "conductivity_over_relaxation_time_1e18_per_ohm_m_s": {"300 K": [0.03, 0.3, 2.9, 25], "600 K": [0.025, 0.25, 2.5, 23], "900 K": [0.022, 0.22, 2.2, 21]}, "conductivity_over_relaxation_time_by_axis_1e18_per_ohm_m_s": {"a": {"300 K": [0.034, 0.34, 3.3, 28], "600 K": [0.029, 0.29, 2.8, 26], "900 K": [0.025, 0.25, 2.5, 23]}, "c": {"300 K": [0.022, 0.22, 2.1, 18], "600 K": [0.018, 0.18, 1.8, 17], "900 K": [0.016, 0.16, 1.6, 16]}}, "fermi_level_above_the_conduction_band_bottom_eV": {"300 K": [-0.12, -0.06, 0.0, 0.11], "600 K": [-0.31, -0.19, -0.07, 0.08], "900 K": [-0.52, -0.34, -0.16, 0.04]}, "conductivity_mass_in_electron_masses": {"300 K": [0.93, 0.94, 0.97, 1.1], "600 K": [1.1, 1.1, 1.1, 1.2], "900 K": [1.3, 1.3, 1.3, 1.4]}, "seebeck_mass_in_electron_masses": {"300 K": [2.9, 2.9, 3.0, 3.5], "600 K": [3.2, 3.2, 3.2, 3.3], "900 K": [3.1, 3.1, 3.1, 3.1]}, "highest_power_factor_over_relaxation_time_1e10_W_per_m_K2_s": {"300 K": 24, "600 K": 57, "900 K": 78}, "doping_at_that_power_factor_per_cm3": {"300 K": 6e+20, "600 K": 1e+21, "900 K": 1e+21}, "seebeck_coefficient_at_that_power_factor_microvolt_per_K": {"300 K": -125, "600 K": -159, "900 K": -195}, "gap_of_these_bands_eV": 4.59}, "structure": {"cell": {"a": 6.049, "c": 8.096}, "sites": [["Tl", "3a", 0, 0, 0], ["Cl", "3a", 0, 0, 0.4765], ["O", "9b", 0.1321, 0.8679, 0.4059]], "relaxed_in": "r²SCAN", "starting_structure": "a calculated one from the Materials Project"}, "ground_state": {"method": "r²SCAN", "program": "dft", "energy_above_hull_meV_per_atom": 174, "magnetic_order": "none"}, "notes_on_the_results": {"notes": ["The bands have a gap of 4.59 eV, against a gap of 4.86 eV without spin–orbit coupling.", "Within 0.3 eV of their bottom, the conduction bands have minima at the zone-boundary point k = (0.5, 0, 0.5) (3 valleys) and at the zone-boundary point k = (0, 0, 1.5) (one valley, 0.04 eV higher). Here k is in the reciprocal axes of the conventional cell. Valleys with a barrier of under 15 meV between them count as one.", "The highest power factor is sought among the dopings of 10¹⁷ to 10²¹ per cm³ that give the coefficient the carriers' own sign, and leave the Fermi level within 0.5 eV of the gap. At 600 and 900 K it is still rising at one of those limits."]}, "run_times": {"this_property": ["r²SCAN+SOC single point with band energies (5 atoms, 108 k-points, bands at 58 k-points): 19 s on 4 vCPUs (Intel Xeon).", "r²SCAN+SOC single point with band energies, 2 runs (5 atoms, 108 k-points): 8 s (bands at 181 k-points) and 10 s (bands at 103 k-points) on 16 vCPUs (Intel Xeon).", "BoltzTraP2, band interpolation and Boltzmann transport (5 atoms, 12 bands, 306 irreducible k-points): 10 s on 4 vCPUs (Intel Xeon).", "BoltzTraP2, band interpolation and search for valleys (5 atoms, 12 bands, 306 irreducible k-points): 3 s on 4 vCPUs (Intel Xeon).", "Together these used 6.9 vCPU-minutes."]}}